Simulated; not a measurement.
{"formula": "TlLuGeSe3", "space_group": "P2_1/m", "property": "electric field gradients and quadrupole couplings", "method": {"name": "r²SCAN+rVV10", "program": "dft", "known_error": "In our tests on 74 crystals, 83 quadrupole couplings of various elements lay typically 10% from the measured ones, and within 25% four times in five, though small ones can be far off."}, "notes": ["The gradients are for atoms at rest. Vzz is the tensor's principal value of largest size. A coupling is the size of eQVzz/h, for the isotope's tabulated quadrupole moment Q (Stone, IAEA, INDC(NDS)-0833, 2021). A site's number counts its element's sites in the structure's order.", "Spin–orbit coupling is left out, which can move the gradients at and beside Tl and Lu. In our tests it moved some heavy elements' by next to nothing, and Bi's in Bi₂Se₃ by over half.", "We haven't compared a gradient at Tl with measurement, so the known error doesn't cover it.", "The remaining notes are on the crystal's structure and ground state.", "Without spin–orbit coupling, a narrow gap in r²SCAN+rVV10 of a compound of Sb, Te, Hg or Tl can be too wide as well as too narrow."], "structure": {"cell": {"a": 8.328, "b": 3.933, "c": 10.709, "beta": 107.44}, "sites": [["Tl", "2e", 0.2376, 0.25, 0.2793], ["Lu", "2e", 0.6373, 0.25, 0.1564], ["Ge", "2e", 0.1321, 0.25, 0.5569], ["Se", "2e", 0.1115, 0.25, 0.7823], ["Se", "2e", 0.6122, 0.25, 0.8931], ["Se", "2e", 0.6566, 0.25, 0.4232]], "relaxed_in": "r²SCAN+rVV10", "starting_structure": "a calculated one from the Open Quantum Materials Database"}, "values": {"sites": {"Tl": {"Vzz_1e21_V_per_m2": -10.0, "asymmetry": 0.74}, "Lu": {"Vzz_1e21_V_per_m2": -1.16, "asymmetry": 0.34, "isotope": "175Lu", "quadrupole_coupling_size_MHz": 98.2, "highest_NQR_line_MHz": 20.8}, "Ge": {"Vzz_1e21_V_per_m2": -6.61, "asymmetry": 0.31, "Vzz_axis": "at 37° to its shortest bond (to Se)", "isotope": "73Ge", "quadrupole_coupling_size_MHz": 31.3, "highest_NQR_line_MHz": 5.18}, "Se1": {"Vzz_1e21_V_per_m2": 23.5, "asymmetry": 0.2}, "Se2": {"Vzz_1e21_V_per_m2": 4.28, "asymmetry": 0.72}, "Se3": {"Vzz_1e21_V_per_m2": -19.6, "asymmetry": 0.61}}}, "ground_state": {"method": "r²SCAN+rVV10", "program": "dft", "energy_above_hull_meV_per_atom": 26, "magnetic_order": "none"}, "notes_on_the_results": {"notes": ["By Löwdin's projections, Ge's p orbital along the axis of Vzz holds 0.79 electrons, and the two across it 0.68 each on average. These counts move charge from anions to cations, so they compare only between sites with like neighbours, and to about 0.03 electron. In our tests an imbalance of under 0.2 electron followed the gradient poorly."]}, "run_times": {"this_property": ["r²SCAN+rVV10 single point with electric field gradients (12 atoms, 120 k-points): 17 s on 16 vCPUs (Intel Xeon).", "r²SCAN+rVV10 single point (12 atoms, 120 k-points): 22 s on 16 vCPUs (Intel Xeon).", "Together these used 10 vCPU-minutes."]}}